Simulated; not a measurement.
{"film": "amorphous In–Zn oxide (In:Zn = 1:1)", "defect": "one H in an oxygen vacancy", "method": "Plane-wave PAW DFT in VASP 6.6.1, with the potentials In_d, Ga_d_GW, Zn, O and H, at 450 eV, in a periodic amorphous cell of about 72 metal atoms, made self-consistent at the one k-point (¼, ¼, ¼). Each run begins with a rough one in PBEsol, which in a charged cell gives a BRMIX warning, as it starts from neutral atoms. Every run is a single point at a structure that r²SCAN relaxed in our DFT code, in a cell that a learned potential had quenched. A defect's structure is a minimum from a search about one site. It needn't be the lowest there, nor its charge the stable one. The cell has one defect for about 100 O, and a uniform background cancels any charge. Its O are matched to the perfect film's by the least movement, which also names any vacant site, and a distance from the defect is from the nearest of that site and its H. r²SCAN and LAK are meta-GGAs, and HSE06 is a screened hybrid. A shift is a core electron's binding energy, as XPS sees it, less its element's mean in the perfect cell. An initial-state shift has no hole, and is that of the depth of r²SCAN's 1s level, for the metals too. A shift with the hole comes from the cost in total energy of taking an electron from one atom's O 1s, In 3d, Ga 2p or Zn 2p shell and out of the cell, while the valence electrons relax, without spin, and the atoms and the other core electrons are held. That cost less the 1s level's depth is set against its mean over eight O, or two atoms of that metal, drawn at random from the perfect cell, and the difference is added to the initial-state shift. A defect's cell is aligned with the perfect one on the levels of the half of the atoms that lie furthest from the defect. The atoms described are any hydroxyl's O, the nearest metal to any H on metal and, where electrons are trapped, the nearby metal or pair of metals whose spheres gain most s electrons in r²SCAN. Beside an H, those must also match the metals that hold the electrons in our DFT code. If that leaves no O or no metal, the most changed one is added, which is that within 4 Å whose 1s level the defect moves most, up or down. In, Ga and Zn count as bonded to O within 2.65, 2.35 and 2.5 Å, and to H within 2.45, 2.2 and 2.25, and H to O within 1.3.", "film's_making": "The film is modelled by 7 cubic, periodic and stoichiometric cells of 162 atoms, with no surface and no hydrogen of their own. A learned potential cooled each from a melt, at 10 K/ps from 1,900 to 700 K, at no pressure. 5 more of this film's cells were dropped for beginning to crystallise. r²SCAN relaxed the cells to zero pressure, though a cube keeps a shear stress of about 1 GPa, and aged them: it put a vacancy (neutral, and +2) or a proton at each O, or a hydride beside each metal atom, relaxed, undid that and relaxed again, and kept any form that was over 0.04 eV lower with no O–O or metal–metal bond. A wider search can still find lower ones. A sputtered or ALD film isn't made so, and its structure may differ.", "known_errors": "An initial-state shift can have the wrong sign beside a defect: in our first 450 or so defects, r²SCAN's hole added 0.4 to 1.0 eV at a hydroxyl, and took 0.3 to 1.0 eV from a metal with trapped electrons, 0.2 ± 0.1 from a hydride's metal and 0.1 ± 0.2 from an O beside a vacancy. Beside a charged defect that was alone, with no free carriers, the shifts would be roughly 0.2 eV higher for each positive charge and lower for each negative one, which can be 100% of them, and that isn't added. The few drawn atoms leave the zero of the shifts with a hole unsure by about 0.04 eV, or 8% of a shift of 0.5 eV. In five defects' cells, a cutoff of 600 eV or four k-points moved r²SCAN's shifts by at most 0.01 eV, or 2% of their mean size. Between gases, such shifts were within about 5% of those of PySCF with all electrons, though each metal had only two or three gases. No larger cell was tried, and no second code has repeated a film.", "lab_check": "Against hydroxyls' measured O 1s shifts in eight crystalline hydroxides and oxyhydroxides, r²SCAN's were 14% (0.16 eV) off on average, mostly too small, which passes our bar of 25%. LAK's and HSE06's were 12% off. In amorphous InGaZnO₄, ZnGa₂O₄ and ZnAl₂O₄, seven separations of O 1s from a metal's line, less the same in that metal's own oxide, were 92% (0.23 eV) off in r²SCAN, which misses that bar, though the sources themselves scatter by 0.1 to 0.3 eV. The shifts of metal–metal bonds in GaSe and InSe had the right sign and were 33% too small, but are too few for a test. No shift at a vacancy or a hydride was checked.", "series": "XPS shifts: single H atoms in oxygen vacancies in amorphous In–Zn oxide (In:Zn = 1:1)", "cell": {"name": "cell 6, site 132", "atoms_with_no_defect": "In36 Zn36 O90", "side_Å": 12.78, "film's_density_g/cm³": 6.32}, "charge": "−1", "hydrogen_is": "H on metal", "metals_about_the_vacant_site_in_the_perfect_film": "InZn3", "atoms_within_4_Å_of_the_defect_or_described_below,_by_their_numbers_in_this_cell,_xyz_in_Å": "the vacant site: -0.29 0.21 -0.67; H 161: 0.00 0.00 0.00; In 31: -0.52 -1.60 0.70; Zn 45: -0.02 2.05 0.45; Zn 38: -0.31 1.03 -2.67; Zn 63: -2.39 0.63 -1.35; O 109: 0.10 2.55 -1.47; In 8: 2.56 0.12 0.03; O 128: 1.78 -0.85 1.71; Zn 55: -1.03 -1.41 -2.64; O 138: -0.52 1.55 2.27; O 134: 1.98 2.07 0.52; O 140: -1.46 -2.51 -1.12; O 102: -2.77 1.77 0.18; O 73: -2.59 -1.25 1.16; In 25: 0.63 0.06 3.26; O 95: -2.31 1.63 -3.00; O 132: -0.53 -1.84 2.87; O 137: 2.93 -1.69 -1.06; Zn 66: -2.59 1.27 2.07; O 92: 0.49 -3.44 0.72; O 127: 2.95 0.99 -1.93; Zn 52: 2.16 2.86 -1.47; O 149: 0.83 0.81 -4.27; O 159: -4.07 -0.38 -1.29", "about_this_form": ["A wider search in r²SCAN has since found a lower form at this site and charge.", "In r²SCAN this form's highest filled level lies over the conduction edge or within 0.3 eV of it, so in a larger cell the band may take its electrons.", "Its H is bonded as at charge +1, and metals nearby trap the two further electrons. Except in Ga-rich films with no In, such forms nearly always lie over their site's form at +1 in HSE06, even with the Fermi level at the conduction edge."], "atoms": [{"line": "O 1s of atom 109", "is": "the most changed O within 4 Å", "neighbours_(and_how_many_O_each_metal_has)": "Zn at 1.98 Å (4 O), Zn at 1.98 Å (3 O), Zn at 2.08 Å (6 O), In at 2.23 Å (6 O)", "from_the_defect_Å": 2.5, "in_the_perfect_film": "Zn at 1.93 Å (4 O), Zn at 2.05 Å (5 O), Zn at 2.05 Å (6 O), In at 2.12 Å (6 O)", "moved_from_there_Å": 0.29, "initial-state_shift_in_r²SCAN_eV": 0.06, "of_which_the_change_from_the_perfect_film_eV": 0.4, "shift_with_the_hole_eV": {"r²SCAN": -0.03, "LAK": -0.03, "HSE06": -0.07}}, {"line": "In 3d of atom 31", "is": "the nearest metal to an H on metal", "neighbours": "O at 2.10, 2.15, 2.18, 2.24 and 2.62 Å; H at 1.82 Å; nearest metal In at 3.26 Å", "from_the_defect_Å": 1.82, "in_the_perfect_film": "O at 2.14, 2.16, 2.18, 2.20, 2.24 and 2.37 Å; nearest metal Zn at 2.93 Å", "moved_from_there_Å": 0.18, "initial-state_shift_in_r²SCAN_eV": 0.19, "of_which_the_change_from_the_perfect_film_eV": 0.1, "shift_with_the_hole_eV": {"r²SCAN": -0.04, "LAK": -0.04, "HSE06": -0.05}}, {"line": "Zn 2p of atom 55", "is": "a metal with a share of the trapped electrons", "neighbours": "O at 1.92 and 2.06 Å; nearest metal Zn at 2.54 Å", "from_the_defect_Å": 2.66, "in_the_perfect_film": "O at 1.93, 1.95, 2.01 and 2.06 Å; nearest metal In at 2.86 Å", "moved_from_there_Å": 2.18, "s_electrons_gained_in_r²SCAN": 0.15, "initial-state_shift_in_r²SCAN_eV": 1.38, "of_which_the_change_from_the_perfect_film_eV": 1.29, "shift_with_the_hole_eV": {"r²SCAN": 0.55, "LAK": 0.48, "HSE06": 0.48}}, {"line": "Zn 2p of atom 38", "is": "a metal with a share of the trapped electrons", "neighbours": "O at 1.98, 1.98 and 2.12 Å; nearest metal Zn at 2.50 Å", "from_the_defect_Å": 2.16, "in_the_perfect_film": "O at 1.93, 1.93, 2.04 and 2.08 Å; nearest metal Zn at 2.66 Å", "moved_from_there_Å": 0.29, "s_electrons_gained_in_r²SCAN": 0.06, "initial-state_shift_in_r²SCAN_eV": 0.9, "of_which_the_change_from_the_perfect_film_eV": 0.67, "shift_with_the_hole_eV": {"r²SCAN": 0.23, "LAK": 0.15, "HSE06": 0.15}}], "other_atoms_within_4_Å": {"columns": "the atom (and its neighbours), its distance from the defect in Å, its initial-state shift in r²SCAN, and the change in that from the perfect film, in eV", "rows": ["Zn 45 (4 O and 1 H, was 5 O) 2.10 0.34 0.54", "Zn 63 (3 O, was 4 O) 2.25 0.76 0.88", "In 8 (5 O) 2.56 0.00 0.12", "O 128 (In3Zn) 2.61 -0.09 -0.33", "O 138 (InZn3) 2.80 0.24 0.06", "O 134 (InZn3) 2.92 -0.05 0.24", "O 140 (In2Zn2) 2.99 0.10 0.31", "O 102 (InZn3) 3.04 0.14 0.32", "O 73 (In3) 3.10 -0.37 0.09", "In 25 (5 O) 3.32 0.23 0.09", "O 95 (In2Zn2) 3.40 0.07 0.06", "O 132 (In4) 3.45 -0.13 0.06", "O 137 (In3Zn, was In2Zn) 3.54 0.31 0.23", "Zn 66 (4 O) 3.55 -0.30 0.13", "O 92 (In3Zn) 3.55 -0.01 -0.05", "O 127 (In3Zn) 3.57 -0.16 -0.02", "Zn 52 (6 O) 3.70 -0.40 0.09", "O 149 (InZn3) 3.82 0.35 -0.15", "O 159 (InZn3) 3.87 0.04 0.24"]}, "initial-state_shifts_in_r²SCAN_of_the_cell's_89_O": {"mean_change_from_the_perfect_film_of_the_14_within_4_Å_eV": 0.1, "greatest_eV": {"here": 0.49, "at_the_same_sites_in_the_perfect_film": 0.5}, "number_over_+0.8_eV": {"here": 0, "at_the_same_sites_in_the_perfect_film": 0}}, "rough_addition_to_the_shifts_beside_the_defect_if_it_were_alone,_with_no_background_or_free_carriers,_as_a_point_charge_in_the_film's_calculated_static_permittivity_eV": -0.18, "mean_seconds_for_one_hole_on_16_vCPUs,_with_the_last_two_starting_from_r²SCAN's_orbitals": {"the start in PBEsol": 193, "r²SCAN": 349, "LAK": 450, "HSE06": 1973}, "run_times": ["r²SCAN ground state, with core levels and field gradients, in VASP, 2 runs (162 atoms): 517 to 535 s each on 16 vCPUs (AMD EPYC, Intel Xeon).", "single points with a core hole in r²SCAN, then LAK, then HSE06, in VASP, 4 runs (162 atoms): 2,148 to 3,692 s each on 16 vCPUs (AMD EPYC, Intel Xeon).", "LAK ground state, with core levels and field gradients, in VASP (162 atoms): 893 s on 16 vCPUs (Intel Xeon).", "HSE06 ground state, with core levels and field gradients, in VASP (162 atoms): 1,964 s on 16 vCPUs (Intel Xeon)."]}